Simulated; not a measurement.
{"step": "MoCp(CO)2(NO)* + H* → Mo(CO)2(NO)* + CpH*", "abbreviations": {"CpH": "cyclopentadiene, C5H6", "Cp": "cyclopentadienyl, C5H5"}, "face": "Mo(321)", "about": "Part of a network of reactions for the thermal atomic layer deposition of Mo on itself. The slab was cut from the crystal at rev-vdW-DF2's lattice (a = 3.149 Å), and is 8.2 Å thick, with its lowest 45% of atoms held. It has narrow (110) terraces, between close-packed steps. In rev-vdW-DF2's tests of this slab with Cl, CO and an adatom, a finer k-mesh than the energies' moved an energy of adsorption by up to 0.02 eV (0.9%), a wider cell (where the site was the same) by 0.010 eV (0.5%), and more held layers by 0.007 eV (0.4%), where the percentages are of those energies' mean size.", "method": "Plane-wave PAW DFT in our DFT code. rev-vdW-DF2 made the structures and vibrations, from starts that learned potentials proposed, and r²SCAN+rVV10, optB88-vdW and RPBE are single points on those structures. optB88-vdW is close kin to rev-vdW-DF2, so their agreement shows little, and RPBE has no dispersion, so it binds large fragments too weakly. A star marks what is adsorbed. Each fragment is alone in its cell on a clean face, where a film that grows is crowded and rough. Energies are electronic, with no zero-point energy unless they say so. The slab is Mo99, with its lowest 45 atoms held, in a cell of 1.67 nm² by 25 Å, with a dipole correction. Its k-mesh is 2×2 shifted for structures and 2×2 shifted for energies, which are extrapolated from a Gaussian smearing of 0.2 eV. Each energy had a search for lower electronic states. rev-vdW-DF2's also tested for a magnet, and the other methods have spin only where it found one. Wavenumbers are with the slab held still, so by the reduced mass the stretch of a bond to one of its atoms is too low, by up to about half where that atom is much the lighter. Reactants and products are each at their lowest found, and apart, from runs that aren't among those timed here. For a metal complex that any cycle doses, a whole silane, H2, O2, O3 and N2O, that is only among the forms in which it lands from the gas. Atoms count as bonded within 1.22 times the sum of their covalent radii plus 0.1 Å, and hollows of different stacking aren't told apart.", "search": "The learned potential PET-MAD began 64 scans, and refined the lowest. Another learned potential climbed from 32 copies of the lowest tops. DFT tried 4 of the lowest paths, and a lower one may exist. Moves between sites and conformers are taken to be faster than the step. One calculator jumped between all these structures, which is the likely cause of any warning on its trajectory's energy.", "known_errors": ["Against 15 barriers of small molecules on Ru, Rh, Ir and NiAl, derived from measurements (three are those of functionals that match molecular beams, one of them RPBE), the mean absolute error was 0.41 eV (46% of the mean size) in rev-vdW-DF2, 0.50 (55%) in r²SCAN+rVV10, 0.35 (39%) in optB88-vdW and 0.16 (18%) in RPBE. On average rev-vdW-DF2 put the 7 from the gas 0.56 eV (77%) too low, the 5 splittings on the surface 0.29 eV (31%) too low and the 3 recombinations 0.28 eV (22%) too high. In rev-vdW-DF2, 29 differences between them of over 0.2 eV (0.87 on average) were 58% off, and 86% had the right sign. So rev-vdW-DF2 missed our pass mark (0.2 eV and 25%, with differences under 50% off and 85% right in sign). RPBE met it. Trends between faces are barely tested. No measured case had a halogen, a precursor or a large ligand, or was on Mo or a silicide.", "In all 26 whole reactions that were checked against tabulated enthalpies (of metal halides, carbonyls and RuO₄), all four methods put the way from the gaseous precursor to the film too far uphill, by a mean 1.6 to 1.9 eV a molecule (47% to 57% of the mean size). Their spread doesn't show this error, and how it's shared among the steps is unknown.", "A random 162 steps were searched again on PET-MAD alone, about three times as hard and from another seed. In rev-vdW-DF2 its top was over 0.1 eV lower (about 14% of a typical barrier) in 24, and that much higher in 11. Only 10 of the lower ones were converged saddles that lead to the products, and those were at most 0.5 eV lower.", "As a test of the program alone, VASP made r²SCAN+rVV10 single points on the same structures for 1099 steps of smaller fragments without spin. Its barriers differed from our DFT code's by a mean 0.004 eV (0.6% of their mean size), and by at most 0.03."], "outcome": "On the lowest proposed path DFT couldn't converge this step's saddle, so the barrier is only an estimate, which may be too high or too low. The top is no stationary point: DFT relaxed it with its reacting coordinates held where PET-MAD's path was highest, and with springs on any other bond within the adsorbate that was about to part. Its distances from the slab were held too, as a first relaxation slid away from that point or was otherwise unsound. ", "reaction_energy_eV": {"rev-vdW-DF2": 0.3, "r²SCAN+rVV10": 0.24, "optB88-vdW": 0.45, "RPBE": 0.28, "range": "0.21 eV, 66% of their mean size (0.21 eV without RPBE)", "signs": "agree"}, "in_rev-vdW-DF2": {"apart": {"MoCp(CO)2(NO)*": "Mo to 5 Mo; C to 3 Mo; O to 2 Mo (×3); C to 4 Mo; N to 3 Mo", "H*": "H to 2 Mo", "Mo(CO)2(NO)*": "Mo to 6 Mo; C to 3 Mo; O to 2 Mo (×3); C to 4 Mo; N to 2 Mo", "CpH*": "C to 1 Mo; C to 2 Mo (×3)"}, "at_the_top": {"bonds_to_the_slab_Å": {"Mo1–Mo(s)": [2.48, 2.52, 2.81, 2.88, 3.0, 3.05], "C2–Mo(s)": [2.43], "C4–Mo(s)": [2.51], "C6–Mo(s)": [2.5], "C8–Mo(s)": [2.32, 2.47], "C10–Mo(s)": [2.31], "C12–Mo(s)": [2.04, 2.33, 2.36], "O13–Mo(s)": [2.23], "C14–Mo(s)": [2.13, 2.23, 2.34, 2.42], "O15–Mo(s)": [2.2, 2.28, 2.33], "N16–Mo(s)": [2.03, 2.13, 2.52], "O17–Mo(s)": [2.05, 2.2], "H18–Mo(s)": [1.97, 1.99]}, "own_bonds_Å": {"C2–C4": 1.43, "C4–C6": 1.43, "C6–C8": 1.45, "C2–C10": 1.44, "C8–C10": 1.46, "Mo1–C12": 2.26, "C12–O13": 1.32, "Mo1–C14": 2.23, "C14–O15": 1.39, "Mo1–N16": 2.17, "N16–O17": 1.61}, "bader_charge_e": -4.37, "bader_charges_e": {"Mo1": 0.71, "C2": -0.12, "C4": -0.14, "C6": -0.12, "C8": -0.26, "C10": -0.19, "C12": -0.12, "O13": -1.1, "C14": -0.4, "O15": -1.07, "N16": -0.81, "O17": -0.77}, "work_function_eV": {"clean": 4.46, "with_it": 4.16}, "d_band_centre_of_the_bonded_atoms_when_clean_eV": -0.19, "largest_move_of_a_slab_atom_Å": 0.34, "wavenumbers_cm-1": "451i 78 87 122 124 151 163 174 207 218 256 264 270 287 294 301 302 327 363 386 401 444 476 482 512 560 575 595 770 780 785 802 808 816 867 871 901 924 972 1008 1036 1054 1080 1100 1199 1268 1312 1365 1368 2757 3033 3101 3137 3151", "structure_Å": "Mo1 0.00 0.00 0.67; C2 2.22 -3.02 2.43; H3 1.85 -4.03 2.55; C4 1.50 -1.82 2.73; H5 0.48 -1.79 3.12; C6 2.36 -0.69 2.56; H7 2.14 0.34 2.78; C8 3.63 -1.19 2.06; H9 4.59 -0.63 2.16; C10 3.55 -2.65 2.02; H11 4.40 -3.32 1.92; C12 1.87 1.24 0.36; O13 2.91 1.79 0.96; C14 -1.68 -1.42 0.30; O15 -3.04 -1.20 0.55; N16 -1.53 1.53 0.84; O17 -2.62 2.54 1.46; H18 0.99 3.07 0.85; Mo(s) -0.29 -0.91 -1.61; Mo(s) 2.01 0.43 -1.51; Mo(s) -2.36 0.56 -0.74; Mo(s) -0.08 2.19 -0.58; Mo(s) 2.21 -1.81 0.33; Mo(s) -0.24 -2.97 0.07; Mo(s) 4.63 -0.29 -0.02; Mo(s) 2.35 3.33 -0.56; Mo(s) -2.70 -2.31 -1.48; Mo(s) -4.78 -0.64 -0.68; Mo(s) -1.95 3.91 0.08; Mo(s) -4.32 2.35 0.07"}}, "notes": ["Whatever has over nine atoms other than H is in a wider cell than the rest. Each energy is taken against its own cell's clean slab.", "Past the top further bonds part, to give MoN(CO)2* + CpH* + O*, so the path doesn't end at the equation's products, and any backward rate follows only from detailed balance."], "run_times": ["a search for a fragment's poses with the learned potential PET-MAD (116 atoms): 891 s on 16 vCPUs (AMD EPYC).", "a search for a step's saddles with the learned potential PET-MAD (117 atoms): 4,434 s on 16 vCPUs (AMD EPYC).", "rev-vdW-DF2 search for a saddle and its ends in our DFT code, with the learned potential PET-MAD choosing the steps (117 atoms): 14,077 s on 16 vCPUs (Intel Xeon).", "rev-vdW-DF2 relaxation of a slab in our DFT code (99 atoms): 82 s on 16 vCPUs (AMD EPYC).", "rev-vdW-DF2 single point on a slab in our DFT code, with a search for lower electronic states, 3 runs (99 to 117 atoms): 57 to 800 s each on 16 vCPUs (AMD EPYC, Intel Xeon).", "r²SCAN+rVV10 single point on a slab in our DFT code, with a search for lower electronic states, 2 runs (99 to 117 atoms): 197 to 377 s each on 16 vCPUs (AMD EPYC, Intel Xeon).", "optB88-vdW single point on a slab in our DFT code, with a search for lower electronic states, 2 runs (99 to 117 atoms): 67 to 90 s each on 16 vCPUs (AMD EPYC).", "RPBE single point on a slab in our DFT code, with a search for lower electronic states, 2 runs (99 to 117 atoms): 50 to 51 s each on 16 vCPUs (AMD EPYC).", "searches for saddles and their ends with a learned potential, and not DFT (117 atoms): 27 s on one shared H100.", "rev-vdW-DF2 relaxation of a held top in our DFT code, with the learned potential PET-MAD choosing the steps (117 atoms): 244 s on 16 vCPUs (AMD EPYC).", "rev-vdW-DF2 force constants of an adsorbate by finite differences in our DFT code, 3 runs (117 atoms): 1,291 to 2,279 s each on 16 vCPUs (AMD EPYC, Intel Xeon)."]}